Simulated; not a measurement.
{"formula": "ZnInGa3", "space_group": "I4mm", "property": "plasma frequency and Fermi velocity", "method": {"name": "r²SCAN", "program": "The DFT code and BoltzTraP2 26.3.1", "known_error": "In our tests on 28 metals, its plasma frequencies missed the measured ones by 13% in the median and were mostly too high, most of all in the magnets Fe and FeSn, at 1.7 and 2.6 times the measured."}, "notes": ["BoltzTraP2 interpolated the bands from 4827 irreducible k-points. The sums over the Fermi surface are at 300 K, without spin–orbit coupling. The plasma frequency is Drude's, unscreened. All electrons are taken to have one mean free path λ, which isn't calculated. Correlations that make electrons heavier are left out."], "structure": {"cell": {"a": 4.111, "c": 11.499}, "sites": [["Zn", "2a", 0, 0, 0], ["In", "2a", 0, 0, 0.4003], ["Ga", "2a", 0, 0, 0.7855], ["Ga", "4b", 0, 0.5, 0.141]], "relaxed_in": "r²SCAN", "starting_structure": "a calculated one from the Alexandria database"}, "values": {"plasma_frequency_eV": 7.7, "rms_fermi_velocity_1e5_m_per_s": 12.0, "resistivity_times_mean_free_path_1e-16_ohm_m2": 10.5, "lowest_plasma_frequency_eV": 5.92, "highest_plasma_frequency_eV": 8.44, "resistivity_times_mean_free_path_along_best_axis_1e-16_ohm_m2": 8.93, "resistivity_times_mean_free_path_along_worst_axis_1e-16_ohm_m2": 16.0}, "ground_state": {"method": "r²SCAN", "program": "dft", "energy_above_hull_meV_per_atom": 50, "magnetic_order": "none"}, "notes_on_the_results": {"notes": ["The plasma frequency is 8.44 eV in the ab plane and 5.92 along c, with a root mean square of 7.70. On their own k-mesh, these sums have 0.31 states per eV and atom at the Fermi level.", "The resistivity times λ is 8.93 × 10⁻¹⁶ Ω m² in the ab plane and 16.0 along c, with a harmonic mean of 10.5.", "The remaining notes are on the crystal's structure and ground state.", "The crystal's relaxation began in space group Cm with 5 atoms in the primitive cell, and ended within 0.03 Å of the higher symmetry of space group I4mm."]}, "run_times": {"this_property": ["r²SCAN single point with band energies (5 atoms, 512 k-points, bands at 222 k-points): 26 s on 4 vCPUs (AMD EPYC).", "r²SCAN single point with band energies, 7 runs (5 atoms, 512 k-points): from 9 s (bands at 320 k-points) to 27 s (bands at 2,414 k-points) on 16 vCPUs (AMD EPYC), summing to 2.0 min.", "BoltzTraP2, band interpolation and Boltzmann transport, 3 runs (5 atoms, 5 bands): from 11 s (589 irreducible k-points) to 19 s (1,642 irreducible k-points) on 4 vCPUs (Intel Xeon), summing to 42 s.", "BoltzTraP2, band interpolation and Boltzmann transport (5 atoms, 5 bands, 4,827 irreducible k-points): 1.7 min on 32 vCPUs (AMD EPYC).", "Together these used 90 vCPU-minutes."]}}